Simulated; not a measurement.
{"formula": "Fe3Al2B2", "space_group": "P2/m", "property": "surface energy and work function", "of": {"face": "(1 0 -1)", "termination": "Al, with Fe at 0.65 Å beneath it as cut"}, "method": {"name": "r²SCAN on a slab", "program": "dft", "known_error": "In our r²SCAN tests on four faces of Fe and Ni, work functions were 0.25 to 1.0 eV too low, and Fe's mean surface energy matched measurement; other magnets' are untested."}, "notes": ["The slab was started in the crystal's magnetic order, and no other was tried at the face.", "The surface stress is rough: in our test on one face of a metal, it went from 0.8 to 1.9 N/m with the mesh and the thickness.", "The moments are sizes, for each element's outermost atoms, however deep those lie. Each is within a sphere whose radius is about 0.4 of its atom's shortest bond, so a change in that bond at the face changes the value by that alone.", "The cut breaks 44.3 Fe–Al (2.58 to 2.68 Å), 7.4 Al–Al (2.67 to 2.83 Å) and 7.4 Al–B (2.26 Å) bonds per nm², for the two new faces together.", "The slab is bare and stoichiometric. A learned potential (PET-OMat) chose its cut and starting positions, from which r²SCAN relaxed it. A reconstruction may have been missed, and no other thickness was tried.", "The remaining notes are on the crystal's structure and ground state.", "r²SCAN puts the magnetic metals Cr, Fe and Co too low in energy beside many of their compounds, so one that has been made can seem unstable, most of all where that element is among its competing phases.", "r²SCAN can give a metal moments that are too large, or that the real one lacks, and can choose the wrong order."], "structure": {"cell": {"a": 5.744, "b": 2.799, "c": 8.689, "beta": 98.51}, "sites": [["Fe", "2m", 0.0362, 0, 0.2216], ["Fe", "2m", 0.2305, 0, 0.548], ["Fe", "2m", 0.4458, 0, 0.8447], ["Al", "2n", 0.234, 0.5, 0.0114], ["Al", "2n", 0.3989, 0.5, 0.341], ["B", "2n", 0.0289, 0.5, 0.4011], ["B", "2n", 0.228, 0.5, 0.7413]], "relaxed_in": "r²SCAN", "starting_structure": "a calculated one from the Open Quantum Materials Database", "slab": {"atoms": 84, "thickness_A": 15.3, "surface_cell": {"a": 5.6, "b": 10.08, "gamma": 73.9}}}, "values": {"surface_energy_J_per_m2": 2.04, "work_function_eV": 4.37, "tensile_surface_stress_averaged_over_directions_N_per_m": 2.3, "outer_atoms_move_out_from_slab_middle_A": {"Al": 0.03}, "moment_within_spheres_of_topmost_atoms_μB": {"Fe": 2.17}, "their_moment_within_spheres_in_the_crystal_μB": {"Fe": 1.73}}, "ground_state": {"method": "r²SCAN", "program": "dft", "energy_above_hull_meV_per_atom": 3, "magnetic_order": "antiferromagnetic"}, "run_times": {"this_property": ["The learned potential PET-OMat, first guess at the structure, which DFT may not use (28 atoms): 9 s on 4 vCPUs (AMD EPYC).", "The learned potential PET-OMat, screening and relaxations of candidate slabs, 4 runs: from 42 s (at most 96 atoms, 1 face) to 2.7 min (at most 163 atoms, 6 faces) on 16 vCPUs (AMD EPYC), summing to 6.2 min.", "r²SCAN relaxation in a fixed cell, 3 runs (spin-polarised, cell with vacuum): from 93 s (56 atoms, 49 k-points, 6 steps) to 4.2 min (84 atoms, 28 k-points, 8 steps) on 16 vCPUs, summing to 9.0 min.", "r²SCAN single point, 6 runs (spin-polarised): from 1.8 min (56 atoms, 100 k-points, cell with vacuum) to 3.9 min (56 atoms, 60 k-points, cell with vacuum) on 16 vCPUs (AMD EPYC), summing to 19 min.", "Together these used 9.1 vCPU-hours.", "These runs were for 3 cuts of its faces together."]}}